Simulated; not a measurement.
{"formula": "RhPd7Cu4", "space_group": "P-1", "property": "electric field gradients and quadrupole couplings", "method": {"name": "r²SCAN", "program": "our DFT code", "known_error": "In our tests on 74 crystals, none a known magnet or with a U, 83 quadrupole couplings lay typically 10% from the measured ones, but small ones can be far off, and in four salts with nearly degenerate d orbitals Fe's Mössbauer splittings were mostly 1.6 to 3 times too large."}, "notes": ["The gradients are for atoms at rest. Vzz is the tensor's principal value of largest size. A coupling is the size of eQVzz/h, for the isotope's tabulated quadrupole moment Q (Stone, IAEA, INDC(NDS)-0833, 2021). A site's number counts its element's sites in the structure's order.", "The gradients are those of the magnetic state, whose order, uneven filling of the orbitals or slight distortion can give a site a gradient or an asymmetry that the structure's symmetry forbids. Where it makes a site's atoms differ, the largest is given. An NQR line leaves out the hyperfine field of that order, which would split it.", "The remaining notes are on the crystal's structure and ground state.", "r²SCAN can give a metal moments that are too large, or that the real one lacks, and can choose the wrong order."], "caution": "Some of these results are doubtful; see the notes after them.", "structure": {"cell": {"a": 4.698, "b": 5.357, "c": 7.085, "alpha": 78.8, "beta": 71.67, "gamma": 89.78}, "sites": [["Rh", "1a", 0, 0, 0], ["Pd", "1c", 0, 0.5, 0], ["Pd", "2i", 0.1695, 0.9171, 0.3399], ["Pd", "2i", 0.3284, 0.3354, 0.6596], ["Pd", "2i", 0.4982, 0.7503, 0.9978], ["Cu", "2i", 0.1662, 0.4161, 0.3343], ["Cu", "2i", 0.3335, 0.8325, 0.6666]], "relaxed_in": "r²SCAN", "starting_structure": "a calculated one from the Alexandria database"}, "values": {"sites": {"Rh": {"Vzz_1e21_V_per_m2": 3.59, "asymmetry": 0.92}, "Pd1": {"Vzz_1e21_V_per_m2": 4.73, "asymmetry": 0.38, "isotope": "105Pd", "quadrupole_coupling_size_MHz": 75.5, "highest_NQR_line_MHz": 22.1}, "Pd2": {"Vzz_1e21_V_per_m2": 3.0, "asymmetry": 0.3, "isotope": "105Pd", "quadrupole_coupling_size_MHz": 47.9, "highest_NQR_line_MHz": 14.1}, "Pd3": {"Vzz_1e21_V_per_m2": 1.55, "asymmetry": 0.35, "isotope": "105Pd", "quadrupole_coupling_size_MHz": 24.7, "highest_NQR_line_MHz": 7.24}, "Pd4": {"Vzz_1e21_V_per_m2": -3.16, "asymmetry": 0.81, "isotope": "105Pd", "quadrupole_coupling_size_MHz": 50.4, "highest_NQR_line_MHz": 13.8}, "Cu1": {"Vzz_1e21_V_per_m2": 0.84, "asymmetry": 0.05, "Vzz_axis": "at 75° to its shortest bond (to Pd)", "isotope": "63Cu", "quadrupole_coupling_size_MHz": 4.48, "highest_NQR_line_MHz": 2.24}, "Cu2": {"Vzz_1e21_V_per_m2": 0.9, "asymmetry": 0.18, "Vzz_axis": "at 90° to its shortest bond (to Pd)", "isotope": "63Cu", "quadrupole_coupling_size_MHz": 4.8, "highest_NQR_line_MHz": 2.41}}}, "ground_state": {"method": "r²SCAN", "program": "our DFT code", "energy_above_hull_meV_per_atom": 55, "magnetic_order": "ferromagnetic"}, "notes_on_the_results": {"notes": ["By Löwdin's projections, Cu1's d orbitals hold 9.78 electrons, and dxy + dx²−y² − (dxz + dyz)/2 − dz² is 0.00, with z along the axis of Vzz; Cu2's d orbitals hold 9.77 electrons, and dxy + dx²−y² − (dxz + dyz)/2 − dz² is +0.01, with z along the axis of Vzz. These counts move charge from anions to cations, so they compare only between sites with like neighbours, and to about 0.03 electron. A positive imbalance makes Vzz more positive, but uneven p orbitals, which aren't counted, often outweigh it.", "The gradient at Pd1, Pd2, Pd3 and Pd4 is what is left of large parts that cancel. In our repeats of gradients over 0.3 × 10²¹ V/m² that passed our other checks, our DFT code's and VASP's sizes differed by over a quarter at 3 of 36 sites of Pd and 12 of 55 of Pt.", "At Rh, Pd1, Pd2, Pd3 and Pd4, a coarser mesh of k-points may change the gradient by up to a quarter, or by 0.04 × 10²¹ V/m² where it is small.", "Where the asymmetry is near 1, Vzz's sign and axis say little.", "The remaining notes are on the crystal's structure and ground state.", "The ground state leaves out spin–orbit coupling, which is strong on Rh, and can change or remove the moments, and with them the order and any gap."]}, "run_times": {"this_property": ["Our DFT code, r²SCAN single point with electric field gradients, 2 runs (12 atoms, spin-polarised): 2.6 min (540 k-points) and 5.9 min (1,152 k-points) on 16 vCPUs (Intel Xeon).", "Our DFT code, r²SCAN single point (12 atoms, 624 k-points, spin-polarised): 3.9 min on 16 vCPUs (Intel Xeon).", "Together these used 3.3 vCPU-hours."]}}